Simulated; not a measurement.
{"reaction": "[Zr(OH)₂(H₂O)₆]²⁺ + C₂H₄O₂ ⇌ [Zr(C₂H₃O₂)(OH)(H₂O)₅]²⁺ + 2 H₂O", "what": "Exchange of hydroxide, oxide or water for C₂H₄O₂, to give Zr(IV) with 1 × acetate, at a net charge of +2", "ligand": {"name": "acetate", "as_a_neutral_molecule": "C₂H₄O₂", "SMILES_without_its_movable_protons,_and_with_its_donors_numbered": "[O-:1]C(C)=[O:2]"}, "about": "An equilibrium in water at 25 °C and infinite dilution, of the sort that decides what wet etches, cleans and polishes dissolve and keep in solution. A complex here has one central atom, and is given in its lowest form found, with whatever number of bound waters that has. Ions and ligands are crossed to fill series, so many of these species would really precipitate, polymerise or react further, or form too slowly to be seen, and none of that is considered.", "series": ["Exchange of hydroxide, oxide or water for C₂H₄O₂, to give M(IV) with 1 × acetate, at a net charge of +2", "Exchange of hydroxide, oxide or water for L, with a charge of 0, to give Zr(IV) with 1 × L, at a net charge of +2", "Exchange of hydroxide, oxide or water for C₂H₄O₂, to give Zr(IV) with n × acetate, at a net charge of +2", "Exchange of hydroxide, oxide or water for C₂H₄O₂, to give Zr(IV) with 1 × acetate, at a net charge of q"], "method": {"solvent": "There are two models of the water, both inside a continuum. The fuller one gives each solute 12 explicit outer waters, beyond any that are bound to its centre. The other has no outer waters. The continuum has no hydrogen bonds, and hydrates small or highly charged ions too weakly, so without outer waters a reaction that neutralises charge is often too favourable by many powers of ten.", "structures": "The learned potential OrbMol-v2, with a cheap continuum and corrections from DFT, searched the number of bound waters, the donors, the protons' places, the shape and the conformation. The lowest forms were then relaxed in B3LYP-D4 by PySCF, in C-PCM water with SMD's radii, with def2-SVP on H to F, def2-TZVP on heavier atoms (less the main groups' f functions), and diffuse functions on N, chalcogens and halogens. They were ranked by their free energy in ωB97M-V, the main method, less 8 kJ/mol for each bound water, which is our estimate of its gain from outer waters. The lowest was given outer waters, as were any close second and any likely form with one or two more bound waters, which may last only among outer ones. The lowest of those was then taken, by that method and the potential's vibrations, or by DFT's own where those were in doubt. It's used in every method. The model with no outer waters uses the form from which that cluster was begun, which needn't be its own lowest. Except under its clusters, a species is described below as it is with no outer waters.", "outer_waters": "The learned potential searched about 250 arrangements of the outer waters on that form, and B3LYP-D4 relaxed the whole of the likeliest cluster in which the solute keeps its protons and ligands. Its vibrations are from one-sided differences of DFT's forces, less the potential's estimate of their anharmonic error. A solute X has the chemical potential of X(H₂O)₁₂, less that of (H₂O)₁₂ at a twelfth of the liquid's concentration. One minimum so stands for the liquid's many arrangements. Bound waters may come off as it relaxes, which leaves more than 12 outer ones, and those further ones are subtracted at water's own chemical potential. The solute's conformation isn't searched again among the waters, so it may keep an inner hydrogen bond that they would really open. A free ligand, or an ion with only water's ligands, usually has the mean of two or three independent searches. Any CCSD(T) value with outer waters is ωB97M-V's, plus what CCSD(T) changes in the reaction without them, in which each proton is for this counted as H₃O⁺ less H₂O. There is none if a species has another form among the waters.", "free_energies": "All methods share the terms for nuclear motion: a rigid rotor with B3LYP-D4's unscaled harmonic vibrations, from differences of its forces, with Grimme's free-rotor entropy for modes under about 100 cm⁻¹. Small imaginary wavenumbers, which waters' nearly free turns often give, count as real. The terms include the spin's multiplicity and the symmetry number, which for a complex and its clusters is that of its donors on the nearest ideal polyhedron, halved if it's chiral and its ligand isn't. A linear complex has the whole molecule's, if that is larger. Other forms, conformers and orbital degeneracy aren't counted. Solutes are at 1 mol/L, and water is the pure liquid.", "stand_ins": "So it searched again, with a closed-shell element standing in for the centre, for the outer waters of [Zr(OH)₂(H₂O)₆]²⁺, and for the outer waters of [Zr(C₂H₃O₂)(OH)(H₂O)₅]²⁺. DFT relaxed both results with the real element, and the second was taken if it was clearly lower or a new form.", "energies": "Final energies are single points by PySCF, in the def2-TZVPD basis with density fitting, in SMD's continuum of water at 25 °C, with SMD18's radii for Br and I and at least 2 Å for each metal. Elements past Kr have def2's scalar-relativistic core potentials, and there is no other relativity, no spin–orbit coupling and no counterpoise correction. The second continuum is C-PCM, with 1.2 times the van der Waals radii (1.32 Å for H, and at least 2.4 Å for metals) and no surface tensions. The values in a vacuum are on the same structures. There most ions with two or more negative charges don't bind their last electrons, which only the basis holds in. CCSD(T) is a composite estimate of its basis limit in a vacuum, with ωB97M-V's solvation energy added: Hartree–Fock in quadruple zeta, MP2's correlation extrapolated from triple and quadruple zeta (both by PySCF), and Psi4's DLPNO-CCSD(T) less its local MP2 in triple zeta, with its normal cut-offs, but for a tight one on pairs and looser ones on triples. The bases are jun-cc-pV(n+d)Z for H, B to F and Al to Cl, cc-pwCVnZ for the d block, and aug-cc-pwCVnZ less its highest diffuse shell for the heavier p block, with core potentials from Cu on. The d block's outer cores and the heavier p block's d shells are correlated, and other cores are frozen. On 14 small reactions of ours, the local approximation was 0.014 eV (0.6% of their mean size) from canonical CCSD(T) on average, and at most 0.04 eV (3%), and bound every complex a little too weakly. ", "water": "With outer waters, a water molecule's chemical potential is the step from (H₂O)₁₂ to (H₂O)₁₃, by the means of about 16 searches of each. Without them, it's that of one molecule in the continuum, at 55.34 mol/L.", "properties": "Charges, spins and Wiberg's bond orders are of ωB97M-V's orbitals in SMD, in intrinsic atomic orbitals that are built on the free atoms' Hartree–Fock orbitals. The frontier levels are that calculation's too, where the lowest empty one is often a diffuse state, and the dipole is about the centre of mass.", "tests": "Of 464 species that were searched again with twice the starts, 13 came out over 14 kJ/mol lower with outer waters, which is 2.5 powers of ten in a constant, and 13 as much higher. The largest fall was 25 kJ/mol. Of 925 searches of outer waters on ions that had several, 1 ended over 25 kJ/mol above their middle one, or the lower of two. Such a stray is left out, but wouldn't be noticed in a complex with a ligand, which nearly always has only one. In 189 reactions with no outer waters, ωB97M-V/def2-QZVPPD was 2.9 kJ/mol from the main method on average (4.2% of their free energies' mean size). In 189 reactions with no outer waters, ωB97M-V by Psi4 was 0.9 kJ/mol from the main method on average (1.3% of their free energies' mean size).", "runs": "The runs below include those on rival forms, whose warnings needn't apply to the forms that are used."}, "results": [{"model": "with 12 outer waters", "equation": "[Zr(OH)₂(H₂O)₆]²⁺ + C₂H₄O₂ ⇌ [Zr(C₂H₃O₂)(OH)(H₂O)₅]²⁺ + 2 H₂O", "known_error": "We found too few measured constants of this sort to check it. As a rough guide, this is the check of our binding constants. Against 553 binding constants that were measured, or follow from measured constants, ωB97M-V's values with 12 outer waters were 2.5 powers of ten off on average (50% of their mean size), with a mean error of +1.8.", "scatter": "Independent searches of one solute's outer waters scatter by about 6 kJ/mol, which here is a standard deviation of about 1.4 in the value.", "log₁₀ K of exchange": {"ωB97M-V": 3.3, "PBE0-D3(BJ)": 4.6, "r²SCAN-D4": 3.2, "CCSD(T)": 3.5}, "agreement": "The 4 methods agree in sign, and span 1.4, or 42% of ωB97M-V's value. They share the structures and the model of the water, whose errors aren't in that spread."}, {"model": "with no outer waters", "equation": "[Zr(OH)₂(H₂O)₆]²⁺ + C₂H₄O₂ ⇌ [Zr(C₂H₃O₂)(OH)(H₂O)₅]²⁺ + 2 H₂O", "known_error": "We found too few measured constants of this sort to check it. As a rough guide, this is the check of our binding constants. Against 553 binding constants that were measured, or follow from measured constants, ωB97M-V's values with no outer waters were 9.3 powers of ten off on average (185% of their mean size), with a mean error of +9.3.", "log₁₀ K of exchange": {"ωB97M-V": 5.0, "PBE0-D3(BJ)": 5.1, "r²SCAN-D4": 4.5, "LC-ωPBE-D3(BJ)": 5.8, "CCSD(T)": 5.2}, "agreement": "The 5 methods agree in sign, and span 1.3, or 26% of ωB97M-V's value. They share the structures and the model of the water, whose errors aren't in that spread.", "in_another_continuum": {"ωB97M-V in C-PCM": 4.7}}], "free_energy's_parts_kJ_per_mol": {"ωB97M-V energy in a vacuum": -58.3, "ωB97M-V SMD solvation": 47.1, "B3LYP-D4 nuclear motion, with spin and symmetry": -17.6, "total with no outer waters": -28.8, "ωB97M-V change to the model with outer waters": 9.9, "total with 12 outer waters": -18.9}, "species": [{"species": "[Zr(OH)₂(H₂O)₆]²⁺", "spin": "singlet", "coordination_number": 8, "shape": "dodecahedral", "bonds_to_the_centre": [{"donor": "OH", "B3LYP-D4_lengths_Å": [1.996, 2.001], "ωB97M-V_bond_orders": [0.89, 0.87]}, {"donor": "H₂O", "B3LYP-D4_lengths_Å": [2.3, 2.323, 2.332, 2.338, 2.381, 2.392], "ωB97M-V_bond_orders": [0.33, 0.32, 0.32, 0.32, 0.28, 0.27]}], "ωB97M-V_charges_e": {"Zr": 1.77, "H₂O, on average": 0.18, "OH, on average": -0.44}, "most_positive_proton": {"on": "O", "ωB97M-V_charge_e": 0.444, "B3LYP-D4_bond_length_Å": 0.972}, "ωB97M-V_levels_eV": {"highest filled": -11.054, "lowest empty": 0.344}, "ωB97M-V_dipole_D": 14.17, "ωB97M-V_SMD_solvation_energy_kJ_per_mol": -979.8, "CCSD_T1_diagnostic": 0.0147, "B3LYP-D4_zero_point_energy_kJ_per_mol": 458.8, "symmetry_number": 1.0, "searched": {"relaxations by the learned potential": 264, "constitutions ranked by DFT": 17, "forms that DFT began to relax": 6}, "other_forms": [{"form": "[Zr(OH)₂(H₂O)₅]²⁺", "spin": "singlet", "shape": "pentagonal bipyramidal", "donors": {"H₂O": 5, "OH": 2}, "free_energy_above_it_with_no_outer_waters_kJ_per_mol": {"ωB97M-V": -6.2, "PBE0-D3(BJ)": -12.3, "r²SCAN-D4": -5.9, "LC-ωPBE-D3(BJ)": -12.0}}, {"form": "[Zr(OH)₂(H₂O)₄]²⁺", "spin": "singlet", "shape": "octahedral", "donors": {"H₂O": 4, "OH": 2}, "free_energy_above_it_with_no_outer_waters_kJ_per_mol": {"ωB97M-V": -8.0, "PBE0-D3(BJ)": -19.2, "r²SCAN-D4": -4.3, "LC-ωPBE-D3(BJ)": -20.5}}], "forms_compared_with_outer_waters": {"about": "Each is from its own search, and as DFT left it. Their free energies are by ωB97M-V and the learned potential's vibrations, and are unsure by about 10 kJ/mol. ", "forms": [{"form": "[Zr(OH)₂(H₂O)₆]²⁺", "spin": "singlet", "shape": "dodecahedral", "donors": {"H₂O": 6, "OH": 2}, "free_energy_kJ_per_mol": 0}, {"form": "[Zr(OH)₂(H₂O)₅]²⁺", "spin": "singlet", "shape": "capped trigonal prismatic", "donors": {"H₂O": 5, "OH": 2}, "free_energy_kJ_per_mol": 5}]}, "its_clusters_with_outer_waters": [{"hydrogen_bonds_given_to_the_outer_waters": 10, "hydrogen_bonds_taken_from_them": 3, "ωB97M-V_charge_on_them_e": 0.53, "B3LYP-D4_bonds_to_the_centre_Å": {"OH": [2.053, 2.084], "H₂O": [2.242, 2.257, 2.299, 2.326, 2.329, 2.366]}, "ωB97M-V_chemical_potential_less_that_with_no_outer_waters_kJ_per_mol": -45.2}, {"hydrogen_bonds_given_to_the_outer_waters": 12, "hydrogen_bonds_taken_from_them": 3, "ωB97M-V_charge_on_them_e": 0.61, "B3LYP-D4_bonds_to_the_centre_Å": {"OH": [2.061, 2.082], "H₂O": [2.25, 2.255, 2.301, 2.322, 2.337, 2.343]}, "ωB97M-V_chemical_potential_less_that_with_no_outer_waters_kJ_per_mol": -49.7}]}, {"species": "C₂H₄O₂", "spin": "singlet", "the_ligands'_movable_protons_are_on": {"carboxyl O": 1}, "most_positive_proton": {"on": "O", "ωB97M-V_charge_e": 0.427, "B3LYP-D4_bond_length_Å": 0.976}, "ωB97M-V_most_negative_donor's_charge_e": -0.61, "ωB97M-V_levels_eV": {"highest filled": -10.77, "lowest empty": 0.988}, "ωB97M-V_dipole_D": 2.73, "ωB97M-V_SMD_solvation_energy_kJ_per_mol": -27.4, "CCSD_T1_diagnostic": 0.0145, "B3LYP-D4_zero_point_energy_kJ_per_mol": 159.4, "symmetry_number": 1, "searched": {"relaxations by the learned potential": 132, "constitutions ranked by DFT": 1, "forms that DFT began to relax": 3}, "its_clusters_with_outer_waters": [{"hydrogen_bonds_given_to_the_outer_waters": 1, "hydrogen_bonds_taken_from_them": 2, "ωB97M-V_charge_on_them_e": 0.03, "ωB97M-V_chemical_potential_less_that_with_no_outer_waters_kJ_per_mol": 9.3}, {"hydrogen_bonds_given_to_the_outer_waters": 1, "hydrogen_bonds_taken_from_them": 3, "ωB97M-V_charge_on_them_e": -0.03, "ωB97M-V_chemical_potential_less_that_with_no_outer_waters_kJ_per_mol": 13.1}, {"hydrogen_bonds_given_to_the_outer_waters": 1, "hydrogen_bonds_taken_from_them": 2, "ωB97M-V_charge_on_them_e": 0.03, "ωB97M-V_chemical_potential_less_that_with_no_outer_waters_kJ_per_mol": 9.5}]}, {"species": "[Zr(C₂H₃O₂)(OH)(H₂O)₅]²⁺", "spin": "singlet", "coordination_number": 8, "shape": "dodecahedral", "bonds_to_the_centre": [{"donor": "carboxyl O of C₂H₃O₂", "B3LYP-D4_lengths_Å": [2.225, 2.332], "ωB97M-V_bond_orders": [0.41, 0.32]}, {"donor": "OH", "B3LYP-D4_lengths_Å": [1.969], "ωB97M-V_bond_orders": [0.97]}, {"donor": "H₂O", "B3LYP-D4_lengths_Å": [2.25, 2.253, 2.279, 2.29, 2.293], "ωB97M-V_bond_orders": [0.38, 0.38, 0.36, 0.35, 0.35]}], "ωB97M-V_charges_e": {"Zr": 1.8, "C₂H₃O₂": -0.51, "H₂O, on average": 0.22, "OH": -0.38}, "most_positive_proton": {"on": "O", "ωB97M-V_charge_e": 0.448, "B3LYP-D4_bond_length_Å": 0.972}, "ωB97M-V_levels_eV": {"highest filled": -11.31, "lowest empty": 0.389}, "ωB97M-V_dipole_D": 6.64, "ωB97M-V_SMD_solvation_energy_kJ_per_mol": -898.5, "CCSD_T1_diagnostic": 0.0149, "B3LYP-D4_zero_point_energy_kJ_per_mol": 491.0, "symmetry_number": 1, "searched": {"relaxations by the learned potential": 352, "constitutions ranked by DFT": 41, "forms that DFT began to relax": 11}, "other_forms": [{"form": "[Zr(C₂H₃O₂)(OH)(H₂O)₄]²⁺", "spin": "singlet", "shape": "pentagonal bipyramidal", "donors": {"carboxyl O of C₂H₃O₂": 2, "H₂O": 4, "OH": 1}, "free_energy_above_it_with_no_outer_waters_kJ_per_mol": {"ωB97M-V": 0.1, "PBE0-D3(BJ)": -6.3, "r²SCAN-D4": 1.7, "LC-ωPBE-D3(BJ)": -6.2}}, {"form": "[Zr(C₂H₃O₂)(OH)(H₂O)₆]²⁺", "spin": "singlet", "shape": "dodecahedral", "donors": {"carboxyl O of C₂H₃O₂": 1, "H₂O": 6, "OH": 1}, "free_energy_above_it_with_no_outer_waters_kJ_per_mol": {"ωB97M-V": 21.4, "PBE0-D3(BJ)": 18.1, "r²SCAN-D4": 17.1, "LC-ωPBE-D3(BJ)": 22.6}}], "B3LYP-D4_harmonic_wavenumbers_cm⁻¹": "34 45 58 64 79 103 109 129 150 155 166 176 180 182 189 212 214 241 253 267 278 285 293 309 318 337 340 366 378 396 416 421 458 494 593 611 613 617 625 649 657 714 973 1010 1049 1344 1386 1415 1474 1542 1556 1559 1569 1571 1582 3046 3132 3176 3730 3731 3731 3733 3735 3807 3808 3811 3812 3813 3814", "B3LYP-D4_atoms_Å": "Zr 0.000 0.000 0.000; O 2.000 0.969 0.103; C 2.185 0.736 1.354; C 3.451 1.146 2.027; O 1.254 0.127 1.961; H 4.237 0.428 1.735; H 3.759 2.141 1.677; H 3.338 1.129 3.118; O -0.867 1.715 1.176; O -1.174 -1.064 1.639; O -1.619 -0.579 -0.961; O 0.999 -0.600 -1.975; O 1.006 -2.002 0.210; O -0.245 1.838 -1.343; H -1.229 1.571 2.066; H -1.448 2.346 0.719; H -2.142 -1.082 1.546; H -0.982 -0.846 2.567; H -1.848 -0.456 -1.894; H 1.850 -0.173 -2.175; H 0.455 -0.514 -2.775; H 0.764 -2.582 0.952; H 1.086 -2.557 -0.584; H 0.555 2.373 -1.484; H -0.623 1.678 -2.224", "forms_compared_with_outer_waters": {"about": "Each is from its own search, and as DFT left it. Their free energies are by ωB97M-V and B3LYP-D4's vibrations, since the learned potential's were in doubt here.", "forms": [{"form": "[Zr(C₂H₃O₂)(OH)(H₂O)₅]²⁺", "spin": "singlet", "shape": "dodecahedral", "donors": {"carboxyl O of C₂H₃O₂": 2, "H₂O": 5, "OH": 1}, "free_energy_kJ_per_mol": 0}, {"form": "[Zr(C₂H₃O₂)(OH)(H₂O)₄]²⁺", "spin": "singlet", "shape": "pentagonal bipyramidal", "donors": {"carboxyl O of C₂H₃O₂": 2, "H₂O": 4, "OH": 1}, "free_energy_kJ_per_mol": 7}, {"form": "[Zr(C₂H₃O₂)(OH)(H₂O)₆]²⁺", "spin": "singlet", "shape": "square antiprismatic", "donors": {"carboxyl O of C₂H₃O₂": 1, "H₂O": 6, "OH": 1}, "free_energy_kJ_per_mol": 14}]}, "its_clusters_with_outer_waters": [{"hydrogen_bonds_given_to_the_outer_waters": 10, "hydrogen_bonds_taken_from_them": 4, "ωB97M-V_charge_on_them_e": 0.59, "B3LYP-D4_bonds_to_the_centre_Å": {"carboxyl O of C₂H₃O₂": [2.266, 2.355], "OH": [2.04], "H₂O": [2.207, 2.22, 2.249, 2.285, 2.287]}, "ωB97M-V_chemical_potential_less_that_with_no_outer_waters_kJ_per_mol": -44.9}], "the_first_cluster's_B3LYP-D4_atoms_Å": "Zr 0.000 0.000 0.000; O 2.254 0.075 0.218; C 2.273 -0.268 1.453; C 3.560 -0.355 2.201; O 1.152 -0.503 1.992; H 4.290 -0.934 1.615; H 3.962 0.665 2.314; H 3.412 -0.804 3.190; O -0.007 1.811 1.283; O -1.582 -0.551 1.557; O -1.783 0.336 -0.932; O 0.653 -0.818 -1.990; O 0.079 -2.201 0.146; O 0.510 1.836 -1.261; H -0.364 1.684 2.201; H -0.455 2.630 0.919; H -2.486 -0.462 1.216; H -1.543 -0.003 2.396; H -1.739 0.767 -1.811; H 1.411 -0.391 -2.481; H -0.037 -1.002 -2.678; H -0.001 -2.618 1.043; H -0.361 -2.805 -0.526; H 1.467 2.054 -1.373; H 0.089 1.831 -2.154; O -1.178 -3.754 -1.576; H -1.970 -3.186 -1.737; H -1.515 -4.548 -1.134; O -1.211 -1.161 -3.936; H -1.996 -1.492 -3.440; H -1.042 -1.797 -4.647; O 3.222 2.042 -1.376; H 3.821 2.763 -1.128; H 3.224 1.396 -0.637; O -3.673 2.441 3.009; H -4.463 1.985 3.337; H -3.665 2.278 2.036; O -3.044 -1.815 -2.012; H -4.011 -1.784 -1.977; H -2.708 -1.039 -1.493; O -0.466 0.610 6.044; H -0.896 -0.166 6.437; H -0.611 1.320 6.690; O -1.401 3.920 0.472; H -2.230 3.408 0.313; H -1.136 4.255 -0.398; O 2.685 0.233 -3.382; H 3.007 0.970 -2.816; H 2.349 0.659 -4.185; O -1.326 1.176 3.513; H -2.188 1.662 3.507; H -1.065 0.994 4.448; O -3.455 2.120 0.271; H -2.904 1.413 -0.158; H -4.237 2.230 -0.291; O -1.078 1.529 -3.433; H -1.132 0.650 -3.870; H -1.582 2.149 -3.980; O 0.228 -3.054 2.711; H -0.606 -3.058 3.206; H 0.604 -2.164 2.860"}], "run_times": ["a search by a learned potential (OrbMol-v2, with a cheap continuum), with single points by B3LYP-D4 in C-PCM water in PySCF, 3 runs (3 to 26 atoms): 18 to 331 s each on 8 vCPUs (AMD EPYC).", "relaxation of the likeliest forms by B3LYP-D4 in C-PCM water, in PySCF, 4 runs (20 to 28 atoms): 245 to 1,054 s each on 8 vCPUs (AMD EPYC, Intel Xeon).", "a search by a learned potential (OrbMol-v2, with a cheap continuum), with single points and forces by B3LYP-D4 in C-PCM water in PySCF, 3 runs (26 to 31 atoms): 395 to 739 s each on 8 vCPUs (AMD EPYC, Intel Xeon).", "relaxation of the likeliest forms by B3LYP-D4 in C-PCM water, in PySCF, 2 runs (3 to 8 atoms): 17 to 38 s each on 4 vCPUs (AMD EPYC).", "vibrations by B3LYP-D4 in C-PCM water, in PySCF, 2 runs (3 to 8 atoms): 5 to 56 s each on 4 vCPUs (AMD EPYC).", "def2-TZVPD single points in PySCF, in four functionals in SMD water, and in ωB97M-V also in C-PCM and a vacuum, 14 runs (3 to 28 atoms): 11 to 1,259 s each on 4 vCPUs (AMD EPYC, Intel Xeon).", "vibrations by B3LYP-D4 in C-PCM water, in PySCF, 7 runs (17 to 28 atoms): 236 to 1,079 s each on 16 vCPUs (AMD EPYC, Intel Xeon).", "a search of outer waters by a learned potential (OrbMol-v2, with a cheap continuum), 10 runs (44 to 64 atoms): 570 to 1,745 s each on 32 vCPUs (AMD EPYC, Intel Xeon).", "relaxation with outer waters by B3LYP-D4 in C-PCM water, in PySCF, 15 runs (44 to 61 atoms): 288 to 1,920 s each on 16 vCPUs (AMD EPYC, Intel Xeon).", "a search of outer waters by a learned potential (OrbMol-v2, with a cheap continuum), with a closed-shell stand-in for the centre, 7 runs (56 to 64 atoms): 965 to 2,519 s each on 32 vCPUs (AMD EPYC, Intel Xeon).", "def2-TZVPD single points in PySCF, in three functionals in SMD water, 5 runs (58 to 64 atoms): 794 to 1,874 s each on 32 vCPUs (AMD EPYC, Intel Xeon).", "def2-TZVPD single points in PySCF, in three functionals in SMD water, 2 runs (56 atoms): 1,069 to 1,164 s each on 16 vCPUs (AMD EPYC).", "vibrations with outer waters by B3LYP-D4 in C-PCM water, in PySCF, 18 runs (44 to 64 atoms): 1,165 to 4,981 s each on 32 vCPUs (AMD EPYC, Intel Xeon).", "def2-TZVPD single points in PySCF, in three functionals in SMD water, 3 runs (44 atoms): 1,020 to 1,484 s each on 8 vCPUs (AMD EPYC, Intel Xeon).", "relaxation with outer waters by B3LYP-D4 in C-PCM water, in PySCF, 2 runs (64 atoms): 727 to 1,031 s each on 32 vCPUs (AMD EPYC, Intel Xeon)."]}